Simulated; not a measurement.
{"formula": "PdAg2Zn4", "space_group": "P2/m", "property": "orbital make-up of the electronic states", "method": {"name": "r²SCAN, with Löwdin's projections of the states", "program": "our DFT code", "known_error": "In our tests on 61 crystals, our DFT code and VASP agreed within 0.05 eV on a centre and 1 point on a share nine times in ten, but another choice of orbitals often changes a share by 10 to 60% of itself, and typically moves a centre by 0.1 eV, or by 0.3 for an early metal's d and 0.7 for a metal's p."}, "notes": ["Our DFT code projects the states on free atoms' orbitals, made orthogonal by Löwdin's method, and our own script averages over energy, so counts and shares are approximate.", "A shell's centre is the mean energy of the middle 80% of its filled states, over all its element's atoms, and its marks are the means around their 10% and 90% points. Its count includes its share of the bonds, so a formally empty shell has one too.", "In our tests against measurement (in arXiv:1505.05245 and arXiv:2007.11150), r²SCAN put the d states of Zn and Cd 1.6 to 3.2 eV too high.", "Energies are from the Fermi level, and states are counted down to −12 eV, or −17 for Zn 3d. A shell may have gaps between its marks, so its centre is a mean and needn't be a level. Weight in a distant band can pull a mark far out, and the centre too.", "Densities of states are of both spins, and are converged to about 5%, except beside narrow peaks and in dips. Those at the Fermi level are averaged over about 0.1 eV, so beside a steep edge they take in its tail."], "caution": "Some of these results are doubtful; see the notes after them.", "values": {"filled_shells": {"Pd 4d": {"electrons_per_atom": 9.6, "centre_eV": -3.03, "lower_mark_eV": -5.2, "upper_mark_eV": -1.7}, "Ag 4d": {"electrons_per_atom": 9.9, "centre_eV": -5.1, "lower_mark_eV": -6.4, "upper_mark_eV": -3.8}, "Zn 3d": {"electrons_per_atom": 10.0, "centre_eV": -7.65, "lower_mark_eV": -8.2, "upper_mark_eV": -7.0}}, "states_at_the_fermi_level_per_eV_per_atom": 0.3, "mean_states_per_eV_per_atom_in_ranges_from_the_fermi_level": {"−1.5 to 0 eV": 0.31, "−0.3 to 0 eV": 0.32, "0 to 0.3 eV": 0.29, "0 to 1.5 eV": 0.25}, "shares_at_the_fermi_level_percent": {"Pd 4d": 9, "Ag 4d": 5, "Zn 3d": 1, "the rest": 85}, "states_at_the_fermi_level_per_eV_per_atom_of_its_element": {"Pd 4d": 0.18, "Ag 4d": 0.048, "Zn 3d": 0.007}}, "structure": {"cell": {"a": 6.419, "b": 2.836, "c": 6.517, "beta": 115.21}, "sites": [["Pd", "1a", 0, 0, 0], ["Ag", "2n", 0.1904, 0.5, 0.4294], ["Zn", "2m", 0.4509, 0, 0.2577], ["Zn", "2n", 0.263, 0.5, 0.8693]], "relaxed_in": "r²SCAN", "starting_structure": "a calculated one from the Alexandria database"}, "ground_state": {"method": "r²SCAN", "program": "our DFT code", "energy_above_hull_meV_per_atom": 99, "magnetic_order": "none"}, "notes_on_the_results": {"notes": ["Within 1.5 eV of the Fermi level the density of states, per eV and atom and averaged over about 0.1 eV, is highest (0.35) at the lower end of that range. Within 1.5 eV of the Fermi level it is lowest (0.21) at +1.15 eV.", "The rest of the states lies in shells that aren't named, such as most elements' outer s, or in no orbital, as between the atoms. At the Fermi level it is so large that the named shells are a poor description. Most metals' empty p shells aren't projected on, so their neighbours' counts and shares take in part of that weight."]}, "run_times": {"this_property": ["Our DFT code, r²SCAN single point with density of states (7 atoms, 432 k-points, 3,036-point k-mesh for the density of states): 24 s on 16 vCPUs (AMD EPYC)."]}}